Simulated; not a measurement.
{"material": "amorphous Ti₆₁La₃₁Si₈ oxide", "family": "optical oxide films and glasses", "design": {"base": "Ti", "second": "La", "second_percent": 31, "third": "Si", "third_percent": 8, "fourth": null, "fourth_percent": 0}, "nominal_atomic_percent": {"La": 10.9, "O": 64.85, "Si": 2.81, "Ti": 21.44}, "method": "The learned potential PET-MAD-S 1.6 cooled 6 melts of about 99 atoms (starting temperature 3400 to 3700 K) at 74 to 81 K/ps, with its pressure corrected to DFT's, to 45% of their starting temperature, and then to 300 K in a few ps. r²SCAN+rVV10 then relaxed each glass's atoms and volume at 0 K. Springs kept the hot anions from pairing. So fast a quench leaves more disorder than a real glass has, and the composition may really crystallise or unmix. VASP then calculated the cells in r²SCAN+rVV10 at one k-point, without spin. A cell counts as relaxed if no force is over 0.15 eV/Å. A learned potential proposes how the ions follow a strain or a field, and directions in which it slides are pinned. That can leave one cell's modulus a fifth too high. The moduli are Voigt's averages, an upper bound. Neighbours are counted within 1.32 times the cation's usual distance to its three nearest anions, and their means are over the cations. The mean bond length averages each kind of bond's median. The formation energy is from the elements' crystals and molecules, whose runs had their own cutoff and k-meshes, with no correction. The electrons' responses are plain r²SCAN's. The spectrum is of independent electrons on a finer mesh, with the empty bands raised by HSE06's shift. Tauc's line is fitted where α is 30,000 to 200,000 per cm, and no gap is given where it ends well below the cells' lowest transitions. The index is at 633 nm, from ε∞ in a finite field, with that spectrum's dispersion.", "check_against_measurements": {"summary": "Against measurements on dense films and bulk glasses of oxides and oxynitrides, this method's mean error, and its root-mean-square error in a change, were: density 1% low and 5% (45 cases); Young's modulus 18% low and 21% (29 cases); index 1% high and 3% (34 cases); dielectric constant κ 3% low and 37% (76 cases); Tauc gap 13% low and 23% (31 cases, and 1 with no value). Over amorphous materials of all sorts, they were 1% high and 2% for 50 bond lengths, and 1% high and 13% for 53 coordination numbers. No formation energy or thermal conductivity was compared.", "properties": {"density": {"bar": "met", "least_change_taken_as_resolved": "12%"}, "Young's modulus": {"bar": "missed, with an error in a change of 21% (23% among films), against a bar of 11% and 64% for predicting no change", "least_change_taken_as_resolved": "26%"}, "refractive index": {"bar": "missed, with an error in a change of 4.1% among films, against a bar of 3.5% and 19% for predicting no change", "least_change_taken_as_resolved": "7%"}, "dielectric constant κ": {"bar": "missed, with an error in a change of 37% (45% among films), against a bar of 15% and 90% for predicting no change", "least_change_taken_as_resolved": "57%"}, "Tauc gap": {"bar": "missed, with an error in a change of 23%, against a bar of 9% and 39% for predicting no change", "least_change_taken_as_resolved": "26%"}, "mean bond length": {"bar": "missed, with an error in a change of 2.7% among films, against a bar of 2% and 22% for predicting no change", "least_change_taken_as_resolved": "4%"}, "mean coordination number": {"bar": "missed, with an error in a change of 13% (15% among films), against a bar of 10% and 69% for predicting no change", "least_change_taken_as_resolved": "17%"}}}, "known_limit": "In the comparison with measurements, five of nine films with much La or Zr had a calculated κ of 1.6 to 1.8 times the measured one, though two of LaLuO₃ had a third too little. So a rise in κ that comes from adding either may not be real.", "density_g_per_cm3": {"mean": 4.638, "standard_error": 0.054, "cells": 6}, "youngs_modulus_gpa": {"mean": 99.563, "standard_error": 3.804, "cells": 6}, "refractive_index": {"mean": 2.147, "standard_error": 0.013, "cells": 4}, "static_dielectric_constant": {"mean": 21.908, "standard_error": 0.718, "cells": 4}, "tauc_gap_ev": {"mean": 4.441, "standard_error": 0.046, "cells": 4}, "mean_coordination": {"mean": 5.971, "standard_error": 0.057, "cells": 6}, "mean_bond_length_angstrom": {"mean": 2.138, "standard_error": 0.007, "cells": 6}, "formation_energy_ev_per_atom": {"mean": -3.472, "standard_error": 0.009, "cells": 6}, "reuss_lower_bound_on_youngs_modulus_gpa": 83.784, "neighbours": {"La": {"O": {"number": 7.766, "median_distance_angstrom": 2.512}}, "O": {"La": {"number": 1.294, "median_distance_angstrom": 2.512}, "Si": {"number": 0.177, "median_distance_angstrom": 1.63}, "Ti": {"number": 1.763, "median_distance_angstrom": 1.914}}, "Si": {"O": {"number": 4.0, "median_distance_angstrom": 1.63}}, "Ti": {"O": {"number": 5.331, "median_distance_angstrom": 1.914}}}, "spectrum": {"note": "Near and below the gap it includes the defect states that so fast a quench leaves.", "photon_energy_ev": [3.4, 3.9, 4.4, 4.9, 5.4, 5.9, 6.4, 6.9, 7.4], "epsilon_2": [0.0, 0.0, 0.018, 0.707, 2.712, 4.46, 4.842, 4.734, 4.866]}, "notes_on_the_results": {"remarks": ["HSE06's highest filled and lowest empty levels at Γ, which may be a defect's, lie 4.34, 4.45, 4.45, 4.15 eV apart in the cells. It puts the six levels on each side of the gap 1.20 eV further apart, on average, than r²SCAN does.", "Tauc's line is fitted to the cells' mean r²SCAN spectrum of independent electrons, raised by that much, where α is 30,000 to 200,000 cm⁻¹. α first reaches 10,000 cm⁻¹ at 4.60 eV and 100,000 cm⁻¹ at 5.05 eV.", "The cells' own indices are 2.147, 2.181, 2.119, 2.139, and those cells' mean density is 4.630 g/cm³."]}, "run_times": ["melt and quench on the learned potential PET-MAD-S 1.6 (with VASP's single points, to correct its pressure), 6 runs (97 to 102 atoms): 6,515 to 10,805 s each on 4 vCPUs (AMD EPYC).", "r²SCAN+rVV10 relaxation in VASP, 6 runs (97 to 102 atoms): 587 to 2,002 s each on 16 vCPUs (AMD EPYC).", "r²SCAN response to a field in VASP, 4 runs (97 to 102 atoms): 2,626 to 3,857 s each on 16 vCPUs (AMD EPYC).", "r²SCAN+rVV10 force constants in VASP, 4 runs (97 to 102 atoms): 743 to 1,261 s each on 16 vCPUs (AMD EPYC, Intel Xeon).", "r²SCAN+rVV10 elastic constants in VASP, 6 runs (97 to 102 atoms): 1,671 to 2,525 s each on 16 vCPUs (AMD EPYC, Intel Xeon).", "HSE06 levels in VASP, 4 runs (97 to 102 atoms): 330 to 512 s each on 16 vCPUs (AMD EPYC, Intel Xeon).", "r²SCAN optical spectrum in VASP, 4 runs (97 to 102 atoms): 1,124 to 1,497 s each on 16 vCPUs (AMD EPYC, Intel Xeon)."]}